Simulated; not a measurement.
{"formula": "CrZrTaO6", "space_group": "P4_2nm", "property": "piezoelectric response", "method": {"name": "r²SCAN+U (U = 1 eV on Cr), from the Berry phases and stresses of strained cells, the Born charges and the vibrations at Γ, at 0 K, with those charges from Berry phases, and with the electronic permittivity in HSE06, in its magnetic order and averaged over that order's domains", "program": "dft", "known_error": "In our tests of r²SCAN on three crystals like wurtzite, d₃₃ was 2 to 20% from the measured one, and a soft crystal's coefficients, or those whose electrons' and atoms' parts largely cancel, can be much further off; none of those tests was on a magnet."}, "notes": ["Perturbation theory here doesn't take r²SCAN with spin, so the electronic permittivity, on which k² and g rest in part, is HSE06's. In our tests HSE06's electronic permittivity was 5% below the measured one in MnO, and 7 to 25% below PBEsol+U's in four oxides.", "The coefficients are the independent ones of one structural domain, in Voigt's notation, with x along a and y in the plane of a and b. e is for a held strain, and d for a free crystal. Both change sign in the inverted crystal.", "The values leave out spin–orbit coupling.", "The remaining notes are on the crystal's structure and ground state.", "In our tests on oxides, the gap in r²SCAN with a U missed measured ones by 0.5 eV on average, and was about as often too wide as too narrow.", "r²SCAN+U can choose the wrong magnetic order, or give one to a crystal that really has none."], "caution": "Some of these results are doubtful; see the notes after them.", "values": {"largest_longitudinal_e_C_per_m2": 0.46, "largest_longitudinal_d_pC_per_N": 1.5, "largest_shear_d_pC_per_N": 3.1, "size_of_hydrostatic_d_pC_per_N": 1.7, "largest_longitudinal_g_mV_m_per_N": 6.4, "largest_thickness_coupling_k2_percent": 0.3, "largest_shear_thickness_coupling_k2_percent": 0.5, "largest_clamped_film_e31f_C_per_m2": 0.34, "largest_harvesting_figure_GPa": 0.49, "e_C_per_m2": {"e15": -0.33, "e31": -0.41, "e33": -0.22}, "d_pC_per_N": {"d15": -3.1, "d31": -0.9, "d33": 0.1}, "elastic_constants_GPa": {"C11": 285, "C12": 196, "C13": 157, "C33": 462, "C44": 106, "C66": 216}}, "structure": {"cell": {"a": 4.723, "c": 9.304}, "sites": [["Cr", "2a", 0, 0, 0], ["Zr", "2a", 0, 0, 0.3306], ["Ta", "2a", 0, 0, 0.6658], ["O", "4c", 0.1876, 0.1876, 0.833], ["O", "4c", 0.1988, 0.1988, 0.5095], ["O", "4c", 0.2008, 0.2008, 0.161]], "relaxed_in": "r²SCAN+U (U = 1 eV on Cr)", "starting_structure": "a calculated one from the Alexandria database"}, "ground_state": {"method": "r²SCAN+U", "program": "dft", "energy_above_hull_meV_per_atom": 32, "magnetic_order": "antiferromagnetic"}, "notes_on_the_results": {"notes": ["The longitudinal e is largest in size along any direction 50° from c, at −0.46 C/m². Of that, +0.03 comes from the electrons with the atoms held, and −0.49 from the atoms' shifts, to which the vibration at 532 cm⁻¹ (95% O, by kinetic energy) gives −0.28.", "A plate's most nearly longitudinal thickness vibration has a coupling k² of up to 0.3%, with the plate's normal along (x, y, z) = (0.84, 0.00, 0.54). Along it, the static permittivity with the cell held is 26.5, and the stiffness against stretching is 335 GPa. A shear thickness vibration's k² is up to 0.5%, with the normal along any direction normal to c. Its motion is along (x, y, z) = (0.00, 0.00, 1.00) if the normal lies along x, with an e of 0.33 C/m² in size and a stiffness at zero field of 106 GPa. The static permittivity along that normal is 25.1.", "In a film that its substrate holds in the plane, the transverse coefficient e₃₁,f, which is the charge on its faces for a stretch in the plane, is up to 0.34 C/m² in size, with the film's normal along (x, y, z) = (0.16, 0.16, 0.97). With that normal, e₃₁,f is −0.34 C/m² for a stretch along (x, y, z) = (0.71, −0.71, 0.00), against −0.24 for one across that. Of the −0.34, +0.02 comes from the electrons with the atoms held, and −0.36 from the atoms' shifts, to which the vibration at 283 cm⁻¹ (74% Zr and 19% O, by kinetic energy) gives −0.72. The harvesting figure e₃₁,f²/ε is up to 0.49 GPa, with the normal along (x, y, z) = (0.90, 0.00, 0.44), where the film's relative permittivity is 26.1.", "In size, the largest longitudinal d is 1.5 pC/N, along any direction 55° from c. The largest voltage coefficient g of a plate with electrodes on its faces, which is d over the free crystal's permittivity, both along its normal, is 6.4 mV m/N, along any direction 57° from c. The largest shear coefficient of any cut is 3.1 pC/N in size, with the field along any direction normal to c, and the shear in a plane that contains the field. The hydrostatic coefficient, which is the polarisation that an equal pressure on all sides gives, is 1.7 pC/N in size. For a field along the polar axis, in whichever sense gives the larger result, the least of the three principal strain coefficients is −0.1 pC/N. That is no further from zero than its error of 0.8 pC/N, so its sign isn't settled.", "For comparison, the crystal was relaxed again and calculated wholly in PBEsol, with a U of 2.8 eV on Cr. Its volume there is 0.7% smaller. Its gap on the k-mesh is then 2.27 eV. That gives a largest longitudinal e of 0.50 C/m² and d of 1.8 pC/N. That relaxation, and any run in PBEsol with phonons or Berry phases, count in this record's times, but not in its values."]}, "run_times": {"this_property": ["r²SCAN+U finite-difference Γ-point phonons with their ground state (36 atoms, 32 k-points, spin-polarised): 17 min on 16 vCPUs (AMD EPYC).", "r²SCAN+U single point with Berry-phase polarisation, 64 runs (36 atoms, spin-polarised): from 20 s (54 k-points) to 91 s (72 k-points) on 16 vCPUs, summing to 64 min.", "HSE06 single point (36 atoms, 12 k-points, spin-polarised): 48 s on 16 vCPUs (AMD EPYC).", "HSE06 DFPT permittivity and Born charges with their ground state (36 atoms, 12 k-points, further k-points of its own for the field's response, spin-polarised): 6.7 min on 32 vCPUs (AMD EPYC).", "PBEsol+U single point (36 atoms, 24 k-points, spin-polarised): 31 s on 4 vCPUs (AMD EPYC).", "PBEsol+U single point (36 atoms, 90 k-points, spin-polarised): 24 s on 16 vCPUs (AMD EPYC).", "PBEsol+U relaxation (36 atoms, 24 k-points, spin-polarised, 6 steps): 18 s on 16 vCPUs (AMD EPYC).", "PBEsol+U single point with band energies, 3 runs (36 atoms, 90 k-points, spin-polarised): from 33 s (bands at 20 k-points) to 71 s (bands at 75 k-points) on 16 vCPUs (AMD EPYC), summing to 2.4 min.", "PBEsol+U DFPT Γ-point phonons, permittivity and Born charges with their ground state (36 atoms, 32 k-points, further k-points of its own for the field's response, spin-polarised): 3.8 min on 16 vCPUs (AMD EPYC).", "PBEsol+U single point with Berry-phase polarisation, 9 runs (36 atoms, 54 k-points, spin-polarised): 16 to 24 s each on 16 vCPUs (AMD EPYC), summing to 3.0 min.", "Together these used 28 vCPU-hours."]}}